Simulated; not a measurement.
{"formula": "MgZn3Se4", "space_group": "I-42m", "property": "point defect", "of": {"defect": "Zn on Se's site"}, "method": {"name": "r²SCAN supercell at one k-point, searched from several starting structures in PBEsol, corrected for its size, and set against HSE06's band edges", "program": "VASP 6.6.1, with our DFT code for the band edges and the permittivity, and pydefect 0.10.1 for the correction", "known_error": "This sort of defect wasn't checked systematically, but donors' levels deeper than 0.1 eV were 0.4 eV from measured ones on average, and anion vacancies' 0.6 eV; formation energies were 0.5 eV off for Schottky and Frenkel pairs, nearly all in halides, and a like calculation of neutral oxygen vacancies was 0.8 eV off."}, "notes": ["The remaining notes are on the crystal's structure and ground state.", "The gap in r²SCAN is typically 20 to 30% too narrow, by our tests."], "caution": "Some of these results are doubtful; see the notes after them.", "structure": {"cell": {"a": 5.739, "c": 11.464}, "sites": [["Mg", "2a", 0, 0, 0], ["Zn", "2b", 0, 0, 0.5], ["Zn", "4d", 0, 0.5, 0.25], ["Se", "8i", 0.2422, 0.2422, 0.3718]], "relaxed_in": "r²SCAN", "starting_structure": "a calculated one from the Alexandria database"}, "values": {"host_band_gap_eV": 2.68, "stable_charges": [2, 1, 0, -1], "transition_levels": [{"charges": "+2/+1", "above_valence_band_eV": 1.41, "below_conduction_band_eV": 1.27}, {"charges": "+1/0", "above_valence_band_eV": 1.61, "below_conduction_band_eV": 1.06}, {"charges": "0/-1", "above_valence_band_eV": 2.41, "below_conduction_band_eV": 0.26}], "formation_energy_with_fermi_level_at_valence_band_top_eV": {"+2": -0.13, "+1": 1.28, "0": 2.89, "-1": 5.31, "-2": 8.37}, "formation_energy_with_fermi_level_in_mid_gap_eV": 2.54, "growth_for_these_energies": {"favours_the_defect": "most", "chemical_potentials_from_elements_at_0_K_eV": {"Zn": 0.0, "Se": -1.7}, "in_equilibrium_with": ["the phases into which the crystal would decompose, in its place", "elemental Zn", "solid MgSe from the Materials Project"]}, "opposite_growth": {"chemical_potentials_from_elements_at_0_K_eV": {"Zn": -1.67, "Se": -0.03}, "in_equilibrium_with": ["the phases into which the crystal would decompose, in its place", "solid ZnSe from the Materials Project", "solid MgSe₂ from the Materials Project"], "adds_to_formation_energy_eV": 3.33}, "unpaired_electrons": {"+2": 0, "+1": 1, "0": 0, "-1": 1}, "capture_of_a_carrier": {"charge_before": 1, "captures": "hole", "zero_phonon_line_eV": 1.41, "relaxation_energy_eV": 0.63, "mean_phonon_energy_meV": 18, "huang_rhys_factor": 34.7, "classical_barrier_to_nonradiative_capture_eV": 0.24, "emission_peak_if_radiative_eV": 0.78, "emission_width_at_300_K_eV": 0.43}}, "ground_state": {"method": "r²SCAN", "program": "our DFT code", "energy_above_hull_meV_per_atom": 11, "magnetic_order": "none"}, "notes_on_the_results": {"notes": ["Charges from +2 to −4 were calculated, in a supercell of 48 atoms whose images lie 10.7 Å apart. There, at one mean-value k-point, away from Γ, VASP relaxed 19 defect structures with PBEsol, and then, with r²SCAN, the best at each charge that the defect held. A relaxation stops, often at its first step in the second functional, once it is predicted to gain under 4 meV more in the first or 8 meV in the second, and that gain is counted. One that runs out of steps may have up to 50 meV left. The size correction (after Kumagai and Oba) uses a static permittivity of 8.7.", "Aligned by the mean electrostatic potential, HSE06's valence-band top lies 0.34 eV below r²SCAN's, and its conduction-band bottom 0.16 eV above r²SCAN's, whose gap is 2.18 eV with the supercell's settings. Unless it is said below, a deep level stays put while those edges move, so its depth changes by that edge's shift.", "At a charge of −1, with one unpaired electron and 62% of the atoms' spin on three Zn, it has 3 Zn at 2.39 Å and 1 Mg at 2.70 Å, where Se had 3 Zn at 2.46 Å and 1 Mg at 2.56 Å, and lies 0.5 Å off the site, and one Zn atom has moved 0.9 Å off its site. At a charge of 0, it has 3 Zn at 2.38 to 2.52 Å and 1 Mg at 2.81 Å, where Se had 3 Zn at 2.46 Å and 1 Mg at 2.56 Å, and lies 0.5 Å off the site, and one Zn atom has moved 0.8 Å off its site. At a charge of +1, with one unpaired electron and 61% of the atoms' spin on three Zn, it has 3 Zn at 2.48 to 2.97 Å and 1 Mg at 2.97 Å, where Se had 3 Zn at 2.46 Å and 1 Mg at 2.56 Å, and lies 0.5 Å off the site. At a charge of +2, it has 3 Zn at 2.70 to 2.74 Å and 3 Se at 3.11 to 3.25 Å, where Se had 3 Zn at 2.46 Å and 1 Mg at 2.56 Å (of which 1 Mg is now 3.87 Å away), and lies 1.0 Å off the site.", "At a charge of −2 it or the atoms near it can rearrange, but the best such structure that was found misses being stable by 0.39 eV where it comes nearest: it has 3 Zn at 2.30 to 2.38 Å and 1 Mg at 2.57 Å, where Se had 3 Zn at 2.46 Å and 1 Mg at 2.56 Å, and lies 0.5 Å off the site, and 2 Zn atoms have moved 0.7 to 0.8 Å off their sites.", "These energies put the crystal 11 meV per atom above its competing phases of other formulas, which is within the functional's error, so it is taken as level with them, which narrows the chemical potentials' range or fixes them.", "At a charge of +1 the defect can capture a hole from the valence-band top, which frees 1.41 eV. The atoms then move, by 7.0 amu^½ Å in mass-weighted distance, and give 0.63 eV to phonons, so the emission peaks at 0.78 eV. Of that relaxation, 0.12 eV is the correction for the cell's size, mostly for the ions' polarisation beyond it. The motion and its forces are only those within the cell. By the forces that set off that motion, the phonons' mean energy is 18 meV, and so the Huang–Rhys factor is 35. That makes the band 0.25 eV wide at half its height in the cold, and 0.43 eV at 300 K. The two states' parabolas cross 0.24 eV up, which is the classical barrier to capture without light. Any error in HSE06's gap passes into these energies. Stiff modes rule the phonons' mean energy, so the Huang–Rhys factor is a lower bound. In our tests in GaN, this method's emission peaks were 0.15 to 0.9 eV too low.", "These numbers aren't settled, and are only for information. With the Fermi level at the valence-band top, the formation energy came out at 16.62 eV at a charge of −4.", "With the Fermi level at the valence-band top, the formation energy is 12.49 eV at a charge of −3. By these runs that charge is never stable, and in a larger cell the defect may not keep it.", "With the Fermi level less than 0.07 eV above the valence-band top its energy is below zero, so it would form until it had pushed the Fermi level back.", "The charge +1 is stable by only 0.10 eV, which is within this method's error, so it may not be stable at all. Only the nearest neighbours are listed, so longer bonds may be left out. HSE06 often makes so wide a gap too narrow, by a few tenths of an eV or, in the widest, by over 2 eV, so levels may lie further from one edge or both than is given, and one just inside the true gap may be missed. The edges' error also passes into the formation energies of charged states, and of those with a shallow or localised carrier."]}, "run_times": {"this_property": ["Our DFT code, r²SCAN single point (8 atoms, 75 k-points): 8 s on 4 vCPUs (Intel Xeon 6975P-C).", "Our DFT code, HSE06 single point with band energies (8 atoms, 75 k-points, bands at 1 k-point): 45 s on 16 vCPUs (Intel Xeon).", "Our DFT code, r²SCAN single point with band energies (8 atoms, 5×5×5 k-mesh, bands at 4 k-points): 6 s on 4 vCPUs (Intel Xeon 6975P-C).", "Our DFT code, r²SCAN DFPT Γ-point phonons, permittivity and Born charges with their ground state (8 atoms, 75 k-points, further k-points of its own for the field's response): 2.3 min on 4 vCPUs (Intel Xeon Platinum 8488C).", "pydefect, finite-size charge corrections, 24 runs: 1 to 3 s each on 4 vCPUs, summing to 49 s.", "Its runs, timed or not, include those on the perfect crystal, and any on an element, but not those behind its hull of competing phases."]}}